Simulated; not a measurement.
{"formula": "K3HBrCl", "space_group": "P2_1/m", "property": "relaxed structure and formation energy", "method": {"name": "r²SCAN+rVV10", "program": "dft"}, "notes": ["A learned potential took the relaxation's first steps, and DFT finished it. No distortion of lower symmetry was looked for, except any that an order of spins or orbitals brings, so the crystal may be unstable against one.", "The hull is built from a list of measured and predicted phases of these elements, in the same method. Most of those were relaxed by a learned potential and then loosely by DFT, which in a few left the potential's cell as it was.", "A label such as K1 counts that element's sites, in the structure's order.", "The formation energy is relative to bcc K, H₂ molecules, solid Br₂ and Cl₂ molecules.", "Our list of phases has no other structure of this formula, so none was compared.", "The gap in r²SCAN+rVV10 is typically 20 to 30% too narrow, by our tests."], "values": {"formation_energy_eV_per_atom": -1.503, "energy_above_hull_meV_per_atom": 23, "cohesive_energy_eV_per_atom": 2.82, "band_gap_eV": 4.08, "gap_is_direct": false, "least_direct_gap_eV": 4.22, "density_g_per_cm3": 2.2, "volume_Å3_per_atom": 29.36, "magnetic_order": "none", "dimensions_of_bonding": 3, "is_polar": false, "nearest_neighbours_Å": {"K–H": 2.67, "K–Cl": 3.11, "K–Br": 3.29}, "neighbours": {"K1": "1 H at 2.67 Å, 3 Cl (1 at 3.11 and 2 at 3.12 Å) and 2 Br at 3.33 Å [KHCl₃Br₂ octahedron, angles 81 to 95°]", "K2": "3 H (2 at 2.70 and 1 at 2.84 Å) and 3 Br (1 at 3.37 and 2 at 3.38 Å) [KH₃Br₃ octahedron, angles 80 to 107°]", "K3": "1 H at 2.75 Å, 3 Cl (1 at 3.11 and 2 at 3.12 Å) and 2 Br at 3.29 Å [KHCl₃Br₂ octahedron, angles 83 to 95°]", "H": "5 K at 2.67 to 2.84 Å", "Br": "7 K at 3.29 to 3.38 Å", "Cl": "6 K (2 at 3.11 and 4 at 3.12 Å)"}, "shortest_distances_of_other_pairs_Å": {"K–K": 3.59}, "lowest_mixture_of_other_formulas": [{"formula": "KBr", "space_group": "Fm-3m", "share_of_atoms": 0.333, "formation_energy_eV_per_atom": -1.979, "structure_is_from": "the Materials Project"}, {"formula": "KCl", "space_group": "Fm-3m", "share_of_atoms": 0.333, "formation_energy_eV_per_atom": -2.288, "structure_is_from": "the Materials Project"}, {"formula": "KH", "space_group": "Fm-3m", "share_of_atoms": 0.333, "formation_energy_eV_per_atom": -0.309, "structure_is_from": "the Materials Project"}], "energy_above_that_mixture_meV_per_atom": 23}, "structure": {"cell": {"a": 7.483, "b": 4.34, "c": 11.081, "beta": 101.8}, "sites": [["K", "2e", 0.0417, 0.25, 0.1723], ["K", "2e", 0.2199, 0.25, 0.5183], ["K", "2e", 0.5632, 0.25, 0.1752], ["H", "2e", 0.8693, 0.25, 0.3612], ["Br", "2e", 0.6517, 0.25, 0.6824], ["Cl", "2e", 0.2369, 0.25, 0.9503]], "relaxed_in": "r²SCAN+rVV10", "before_relaxation": {"source": "a calculated one from the Alexandria database", "space_group": "P2_1/m", "cell": {"a": 7.633, "b": 4.436, "c": 11.264, "beta": 101.57}, "sites": [["K", "2e", 0.0406, 0.25, 0.1727], ["K", "2e", 0.2178, 0.25, 0.5212], ["K", "2e", 0.5621, 0.25, 0.1754], ["H", "2e", 0.869, 0.25, 0.3611], ["Br", "2e", 0.6524, 0.25, 0.6825], ["Cl", "2e", 0.2367, 0.25, 0.9492]]}}, "notes_on_the_results": {"notes": ["No moments survive from a start with parallel spins.", "The band gap is indirect, from a point near k = (0, 0.38, 0) to a point near k = (0.2, 0, −0.2). The least direct gap lies at a point near k = (0.2, 0, −0.2). Here k is in the reciprocal axes of the conventional cell."], "on_the_method": {"known_error": "On compounds with a large volume per atom in our tests, it missed measured formation enthalpies by 0.06 eV per atom and volumes by 1.7% on average. Its competing phases and elements may have used any of our builds. Put on one zero, their energies agreed within 0.13 meV per atom in nine of ten, but about one magnetic run in fifty ended in another state."}}, "run_times": {"relaxation_and_ground_state": ["The learned potential PET-MAD, first guess at the structure, which DFT may not use (12 atoms): 17 s on 4 vCPUs (Intel Xeon).", "r²SCAN+rVV10 single point (12 atoms, 24 k-points, spin-polarised): 22 s on 4 vCPUs (Intel Xeon).", "r²SCAN+rVV10 single point (12 atoms, 120 k-points): 11 s on 16 vCPUs (Intel Xeon).", "r²SCAN+rVV10 relaxation (12 atoms, 24 k-points, 5 steps): 6 s on 16 vCPUs (Intel Xeon).", "r²SCAN+rVV10 single point with band energies (12 atoms, 30 k-points, bands at 85 k-points): 10 s on 16 vCPUs (Intel Xeon).", "r²SCAN+rVV10 single point with band energies (12 atoms, 30 k-points, bands at 20 k-points): 10 s on 4 vCPUs (Intel Xeon).", "Together these used 10 vCPU-minutes."]}}